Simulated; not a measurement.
{"formula": "Sc7Pd2Se2", "space_group": "Imm2", "property": "orbital make-up of the electronic states", "method": {"name": "r²SCAN, with Löwdin's projections of the states", "program": "our DFT code", "known_error": "In our tests on 61 crystals, our DFT code and VASP agreed within 0.05 eV on a centre and 1 point on a share nine times in ten, but another choice of orbitals often changes a share by 10 to 60% of itself, and typically moves a centre by 0.1 eV, or by 0.3 for an early metal's d and 0.7 for a metal's p."}, "notes": ["Our DFT code projects the states on free atoms' orbitals, made orthogonal by Löwdin's method, and our own script averages over energy, so counts and shares are approximate.", "A shell's centre is the mean energy of the middle 80% of its filled states, over all its element's atoms, and its marks are the means around their 10% and 90% points. Its count includes its share of the bonds, so a formally empty shell has one too.", "Energies are from the Fermi level, and states are counted down to −12 eV, or −17 for Sc 3d and Se 4p. A shell may have gaps between its marks, so its centre is a mean and needn't be a level. Weight in a distant band can pull a mark far out, and the centre too.", "Densities of states are of both spins, and are converged to about 5%, except beside narrow peaks and in dips. Those at the Fermi level are averaged over about 0.1 eV, so beside a steep edge they take in its tail.", "The rest of the states lies in shells that aren't named, such as most elements' outer s, or in no orbital, as between the atoms. Most metals' empty p shells aren't projected on, so their neighbours' counts and shares take in part of that weight.", "The d shell of Sc is wide enough to take in part of the neighbours' states, so its weight in the filled states and at the Fermi level can be too high.", "These states are calculated without spin–orbit coupling, which would split Se 4p."], "structure": {"cell": {"a": 3.669, "b": 14.144, "c": 8.776}, "sites": [["Sc", "2a", 0, 0, 0], ["Sc", "4d", 0, 0.1206, 0.4053], ["Sc", "4d", 0, 0.3198, 0.6203], ["Sc", "4d", 0, 0.3645, 0.2527], ["Pd", "4d", 0, 0.238, 0.9253], ["Se", "2a", 0, 0, 0.6548], ["Se", "2b", 0, 0.5, 0.754]], "relaxed_in": "r²SCAN", "starting_structure": "a calculated one, made by putting other elements into a structure from the Materials Project or the Crystallography Open Database and relaxing it with the learned potential PET-OMat"}, "values": {"filled_shells": {"Sc 3d": {"electrons_per_atom": 1.8, "centre_eV": -1.73, "lower_mark_eV": -5.0, "upper_mark_eV": -0.2}, "Pd 4d": {"electrons_per_atom": 9.2, "centre_eV": -3.92, "lower_mark_eV": -4.4, "upper_mark_eV": -3.5}, "Se 4p": {"electrons_per_atom": 4.8, "centre_eV": -4.95, "lower_mark_eV": -6.1, "upper_mark_eV": -3.2}}, "states_at_the_fermi_level_per_eV_per_atom": 0.83, "mean_states_per_eV_per_atom_in_ranges_from_the_fermi_level": {"−1.5 to 0 eV": 0.69, "−0.3 to 0 eV": 0.76, "0 to 0.3 eV": 0.89, "0 to 1.5 eV": 1.01}, "shares_at_the_fermi_level_percent": {"Sc 3d": 82, "Pd 4d": 3, "Se 4p": 1, "the rest": 14}, "states_at_the_fermi_level_per_eV_per_atom_of_its_element": {"Sc 3d": 1.08, "Pd 4d": 0.12, "Se 4p": 0.035}}, "ground_state": {"method": "r²SCAN", "program": "our DFT code", "energy_above_hull_meV_per_atom": 10, "magnetic_order": "none"}, "notes_on_the_results": {"notes": ["Within 1.5 eV of the Fermi level the density of states, per eV and atom and averaged over about 0.1 eV, is highest (1.27) at +0.90 eV. Within 1.5 eV of the Fermi level it is lowest (0.38) at the lower end of that range."]}, "run_times": {"this_property": ["Our DFT code, r²SCAN single point with density of states (11 atoms, 11×11×11 k-mesh, 19×19×19 k-mesh for the density of states): 3.9 min on 16 vCPUs (AMD EPYC)."]}}